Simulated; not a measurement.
{"formula": "Cs2OsO5", "space_group": "Fmm2", "property": "refractive index and optical absorption", "method": {"name": "r²SCAN+rVV10 by independent particles, moved to HSE06's gap, without excitons, local fields, phonons or spin–orbit coupling", "program": "dft", "known_error": "In our tests on 54 crystals with direct gaps over 1.2 eV, it missed the refractive index measured below the gap by 3% on average, while Abbe numbers were about a quarter too high, and absorption near the edge was often only half the measured."}, "notes": ["If p, d or f levels of Os form a band edge, spin–orbit coupling mixes them, which can brighten a weak or forbidden transition, though not one that parity forbids, and can shrink the spread between polarisations.", "The onsets share the error of HSE06's gap. In our tests on 13 compounds of Ru, Rh or Os without moments, to which it gave under 2.3 eV, HSE06's gap was always wider than the measured one, by 0.35 eV on average.", "Coordinates of k are in the reciprocal axes of the conventional cell.", "The remaining notes are on the crystal's structure and ground state.", "The gap in r²SCAN+rVV10 is typically 20 to 30% too narrow, by our tests."], "caution": "Some of these results are doubtful; see the notes after them.", "values": {"refractive_index_at_long_wavelengths": 1.91, "electronic_permittivity": 3.64, "refractive_index_at_589_nm": 2.0, "refractive_index_at_589_nm_by_polarisation": {"along a": 1.95, "along b": 2.18, "along c": 1.87}, "birefringence_at_long_wavelengths": 0.243, "birefringence_at_589_nm": 0.314, "abbe_number": 11, "onset_of_direct_absorption_at_1_per_μm_eV": 3.25, "onset_above_band_gap_eV": 0.17, "onset_of_direct_absorption_at_10_per_μm_eV": 3.33, "direct_absorption_at_589_nm_per_μm": 0, "efficiency_of_an_ideal_solar_cell_0.5_μm_thick_by_direct_absorption_percent": 2.2}, "structure": {"cell": {"a": 8.793, "b": 10.019, "c": 8.343}, "sites": [["Cs", "8b", 0.25, 0.25, 0], ["Os", "4a", 0, 0, 0.2613], ["O", "4a", 0, 0, 0.4701], ["O", "8c", 0, 0.1806, 0.245], ["O", "8d", 0.1815, 0, 0.1692]], "relaxed_in": "r²SCAN+rVV10", "starting_structure": "a calculated one from the Alexandria database"}, "ground_state": {"method": "r²SCAN+rVV10", "program": "dft", "energy_above_hull_meV_per_atom": 32, "magnetic_order": "none"}, "notes_on_the_results": {"notes": ["Every transition is moved up by 1.01 eV, which makes the least direct gap 3.25 eV, as in HSE06. The band gap in HSE06 is 3.09 eV, and without phonons nothing is absorbed between the two.", "The transition across r²SCAN+rVV10's least direct gap, at the zone-boundary point k = (0, 0, 1), is weak: its Kane energy 2|p|²/m is 0.05 eV, as a mean over polarisations (0.00 along a, 0.00 along b and 0.15 along c). No transition at that point up to 3.0 eV higher has a mean Kane energy of 1 eV. But absorption is strong just above that gap, so the transition across the least direct gap doesn't describe the edge.", "Some polarisation reaches 1 per μm at 3.25 eV, and at 4.01 eV all of them do, a spread of 0.76 eV. By axis, it is first reached at 3.27 eV along a, 4.01 eV along b and 3.25 eV along c. In between, the strongest absorption falls back to 0.96 per μm, at 3.64 eV.", "Up to 10 eV, the mean ε₂, smoothed by 0.1 eV, has 9 peaks, of which the lowest in energy and the most prominent are 0.84 at 3.4 eV, 11 at 4.3 eV, 3.0 at 5.6 eV and 3.8 at 7.1 eV.", "Sunlight (AM1.5G) offers 1.4 mA/cm² above the band gap of 3.09 eV, of which a film 500 nm thick on a mirror, with no reflection at its front, absorbs 0.9 by direct transitions. With only the radiative loss of a perfect absorber with that gap, a film's efficiency would be 2.2%.", "Spin–orbit coupling, which is left out, narrows the least direct gap by 0.07 eV, and may move the onsets by as much.", "The remaining notes are on the crystal's structure and ground state.", "The crystal lies 32 meV per atom above another structure of this formula, one built by analogy with a form of K₂OsO₅, in space group P6_3/m."]}, "run_times": {"this_property": ["HSE06 single point with band energies (8 atoms, 4×4×4 k-mesh, bands at 1 k-point): 8 s on 16 vCPUs (AMD EPYC).", "r²SCAN+rVV10 single point with independent-particle optics (8 atoms, 5×5×5 k-mesh, 72 bands, k·p interpolation between the k-points): 42 s on 4 vCPUs (Intel Xeon).", "r²SCAN+rVV10 single point with independent-particle optics (8 atoms, 5×5×5 k-mesh, 1 k-point for the optics, 20 empty bands): 36 s on 4 vCPUs (Intel Xeon).", "Together these used 7.3 vCPU-minutes."]}}